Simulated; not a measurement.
{"formula": "CaS", "space_group": "Fm-3m", "property": "relaxed structure and ground state", "method": {"name": "vdW-DF3-opt2", "program": "VASP 6.6.1", "in_general": "The crystal is relaxed with density functional theory in VASP, a plane-wave PAW code, using vdW-DF3-opt2, a nonlocal van der Waals functional, with spin. DFT starts from a learned potential's guess (PET-MAD or PET-OMat) where that lies near the starting structure, and from the starting structure too where the guess goes far. A few collinear magnetic orders are tried wherever a moment survives, and the relaxation keeps the starting symmetry unless such an order lowers it. All this is at 0 K, for perfectly ordered crystals, without zero-point energy, spin–orbit coupling or a Hubbard U. VASP gives the energies, forces and stresses, and our own optimiser moves the atoms and the cell, with the stress corrected for the finite cutoff."}, "values": {"volume_Å3_per_atom": 22.49, "density_g_per_cm3": 2.66, "formation_energy_eV_per_atom": -2.318, "band_gap_eV": 2.24, "least_direct_gap_eV": 3.07, "magnetic_order": "none"}, "structure": {"cell": {"a": 5.645}, "sites": [["Ca", "4a", 0, 0, 0], ["S", "4b", 0.5, 0.5, 0.5]], "relaxed_in": "vdW-DF3-opt2", "starting_structure": "a measured one from the Crystallography Open Database", "before_relaxation": {"space_group": "Fm-3m", "cell": {"a": 5.69}, "sites": [["Ca", "4a", 0, 0, 0], ["S", "4b", 0.5, 0.5, 0.5]]}}, "measured": ["Measured at an unlisted temperature: a = 5.690 Å (Wyckoff, Crystal Structures, volume 1, 1963; COD 9008606). The relaxed volume is 2.4% smaller."], "notes_on_the_results": {"notes": ["Relaxed CaS: space group Fm-3m, 2 atoms in the primitive cell, 22.49 Å³ per atom, 2.66 g/cm³", "Neighbours: Ca has 6 S at 2.82 Å [CaS₆ octahedron]. S has 6 Ca at 2.82 Å. The shortest Ca–Ca distance is 3.99 Å.", "Formation energy: −2.318 eV per atom, from fcc Ca (space group Fm-3m) and orthorhombic S₈ (space group Fddd).", "Magnetism: no moments survive from a start with parallel spins.", "Band gap (vdW-DF3-opt2): 2.24 eV, indirect, from Γ to X. The least direct gap is 3.07 eV, at X."]}, "run_times": {"this_calculation": ["VASP, vdW-DF3-opt2 single point, 2 runs (2 atoms): 8 s (5×5×5 k-mesh, spin-polarised, light settings) and 15 s (432 k-points) on 16 vCPUs.", "The learned potential PET-OMat, finite-difference Hessian to precondition DFT's relaxation (2 atoms): 8 s on 4 vCPUs (AMD EPYC).", "VASP, vdW-DF3-opt2 relaxation (2 atoms, 5×5×5 k-mesh, 3 steps): 20 s on 16 vCPUs (AMD EPYC).", "VASP, vdW-DF3-opt2 single point with band energies (2 atoms, 6×6×6 k-mesh, bands at 86 k-points): 14 s on 16 vCPUs (AMD EPYC).", "Together these used 16 vCPU-minutes."]}}